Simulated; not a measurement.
{"formula": "RbCrOsO6", "space_group": "P312", "property": "effective masses", "method": {"name": "r²SCAN without spin–orbit coupling or phonons, as the bare bands' conductivity masses, averaged over each edge's carriers at 300 K", "program": "The DFT code and BoltzTraP2 26.3.1"}, "notes": ["A carrier's mass is the harmonic mean over directions.", "The distance to the next band is the least at one k-point, among the states within 0.1 eV of the edge.", "The masses are averaged over magnetic domains.", "Spin–orbit coupling on its heavy atoms can change the masses markedly.", "The moments are held in their order, which a real crystal may have lost at 300 K. Another order, even of nearly the same energy, can halve or double a heavy mass.", "Values are capped at 50 mₑ. A heavier mass is only rough, and the interpolation's noise can make it far too light.", "The magnetic cell is 4 times as large as the crystal's primitive cell. That folds the bands, so the next band can be the same one, brought from another wavevector.", "The remaining notes are on the crystal's structure and ground state.", "r²SCAN can choose the wrong magnetic order, or give one to a crystal that really has none."], "caution": "Some of these results are doubtful; see the notes after them.", "values": {"electron_mass_mₑ": 25, "electron_masses_by_direction_mₑ": {"in the ab plane": 24, "along c": 25}, "electron_density_of_states_mass_mₑ": 13, "effective_density_of_conduction_states_at_300_K_per_cm3": 1.2e+21, "distance_to_the_next_conduction_band_of_its_spin_eV": 0.01, "hole_mass_mₑ": 3.0, "hole_masses_by_direction_mₑ": {"in the ab plane": 2.0, "along c": "over 50"}, "hole_density_of_states_mass_mₑ": 6.4, "effective_density_of_valence_states_at_300_K_per_cm3": 4e+20, "distance_to_the_next_valence_band_of_its_spin_eV": 0.0}, "structure": {"cell": {"a": 5.116, "c": 6.22}, "sites": [["Rb", "1a", 0, 0, 0], ["Cr", "1d", "1/3", "2/3", 0.5], ["Os", "1f", "2/3", "1/3", 0.5], ["O", "6l", 0.3955, 0.0083, 0.6678]], "relaxed_in": "r²SCAN", "starting_structure": "a calculated one from the Alexandria database"}, "ground_state": {"method": "r²SCAN", "program": "dft", "energy_above_hull_meV_per_atom": 103, "magnetic_order": "antiferromagnetic", "kind_of_order_is_decided_in_this_method": false}, "notes_on_the_results": {"notes": ["Holes: 2.02 mₑ in the ab plane and 59 along c, with a harmonic mean of 2.98. Their density-of-states mass, with all bands and valleys, is 6.37 mₑ. At the edge's own wavevector, the next band of its spin lies 0.08 eV lower. Among the states within 0.1 eV of the edge, that vertical distance falls to zero.", "The gap of these bands, 0.33 eV, is well under HSE06's, 1.20, but HSE06 can overstate the gaps of such compounds, so either may be the nearer.", "The real crystal may be a metal, without these band edges.", "The remaining notes are on the crystal's structure and ground state.", "The magnetic order is undecided, since the states that were compared may fill their orbitals differently.", "In its magnetic order, a distortion shifts atoms by up to 0.02 Å, which is averaged out in the structure that is given.", "The ground state's band edges weren't searched for again with spin–orbit coupling, so its gap with that may be too wide.", "Without a U, the gap in r²SCAN of a compound with moments on an open d shell can be several times too narrow."], "on_the_method": {"known_error": "We have no test on magnets or on bands as narrow as its electrons', whose masses depend strongly on the functional, and whose real carriers often hop as small polarons."}}, "run_times": {"this_property": ["r²SCAN single point with band energies, 6 runs (36 atoms, 75 k-points, spin-polarised): from 38 s (bands at 2 k-points) to 4.5 min (bands at 320 k-points) on 16 vCPUs (AMD EPYC), summing to 18 min.", "BoltzTraP2, band interpolation and Boltzmann transport (36 atoms, 20 bands, 477 irreducible k-points): 7 s on 4 vCPUs (Intel Xeon).", "Together these used 4.7 vCPU-hours."]}}